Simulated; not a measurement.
{"formula": "CaIrSn5", "space_group": "P4/mmm", "property": "Bader charges", "method": {"name": "r²SCAN, with Bader's analysis of the density", "program": "our DFT code", "known_error": "In our tests on over 100 crystals, our DFT code's and VASP's mean charges of an element differed by 0.01 e in the median, and by about 0.3 e at most, in perchlorates, where our DFT code's match a calculation with all the electrons."}, "notes": ["Sites are numbered by element in the order of the structure's list, and are given only where an element's atoms differ by 0.05 e or more.", "A Bader charge is not an oxidation state: in a salt it's usually smaller, and in an alloy it also counts how the atoms share the space.", "Our own script averages the atoms' charges, and gives any maximum of the density on a bond between two like atoms of a non-metal or metalloid to those atoms.", "Electrons between the atoms, as in an electride, count as an atom's unless the density has a maximum there.", "The values leave out spin–orbit coupling.", "The remaining notes are on the crystal's structure and ground state.", "r²SCAN puts grey tin, the reference for Sn, about 0.1 eV per atom too far below white tin, the metal (against the real difference in Mehl et al., arXiv:2010.07168). So a metal's formation energy can be about 0.1 eV too high for each Sn atom, as our fit to measured intermetallics also finds, with a wide scatter. That changes its energy above the hull only where elemental Sn is a competing phase."], "values": {"mean_charges_e": {"Ca": 1.36, "Ir": -1.26, "Sn": -0.02}, "charges_of_unlike_sites_e": {"Sn1": -0.44, "Sn2": 0.08}, "mean_basin_volumes_Å3": {"Ca": 14.2, "Ir": 24.1, "Sn": 26.4}}, "structure": {"cell": {"a": 4.669, "c": 7.821}, "sites": [["Ca", "1a", 0, 0, 0], ["Ir", "1b", 0, 0, 0.5], ["Sn", "1c", 0.5, 0.5, 0], ["Sn", "4i", 0, 0.5, 0.3045]], "relaxed_in": "r²SCAN", "starting_structure": "a calculated one from the Alexandria database"}, "ground_state": {"method": "r²SCAN", "program": "our DFT code", "energy_above_hull_meV_per_atom": 107, "magnetic_order": "none"}, "run_times": {"this_property": ["Our DFT code, r²SCAN single point with Bader charges (7 atoms, 512 k-points): 16 s on 4 vCPUs (AMD EPYC)."]}}